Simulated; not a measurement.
{"formula": "Sb2S3", "space_group": "Pnma", "property": "the electronic and static permittivities, Born charges and optical vibrations at Γ", "method": {"name": "the dielectric response, starting from the crystal as relaxed in PBE", "program": "our DFT code", "run_in": "PBE", "as_run": ["Our DFT code calculated the response to a field and the vibrations at Γ by perturbation theory in PBE, for the relaxed crystal."], "by_quantity": ["birefringence: PBE, of the electrons alone, at long wavelengths; in size", "refractive index: PBE, of the electrons alone, at long wavelengths"], "in_general": "Perturbation theory gives the electronic permittivity and, except in most magnets, the Born charges. Where it can't take the ground state's functional, another stands in. Harmonic vibrations give the ions' part. Against measurements, r²SCAN's electronic permittivity was typically 5% off (HSE06's 2%), at worst 31% high or 66% low, and the top frequency 3%. Across 120 crystals, r²SCAN's static permittivity was typically 4% off below 20, and 21% above. Our DFT code gives the electrons' response and force constants. A repeat uses VASP. Our own scripts take slopes where runs give only forces or Berry phases, impose symmetry and sum rules, find the modes, and apply Gonze and Lee's formulas.", "caveats": ["In our tests r²SCAN's ε∞ was 7% above measurement in GaAs, but 29% in Cu₂O, whose band edge has d states."]}, "notes": ["Our DFT code calculated the response to a field and the vibrations at Γ by perturbation theory in PBE, for the relaxed crystal."], "caution": "Some of these results are doubtful; see the notes after them.", "values": {"electronic_permittivity": 11.0, "static_permittivity": 56.4, "refractive_index": 3.317, "birefringence": 1.047, "lowest_optical_vibration_at_Γ_in_cm⁻¹": 10, "highest_vibration_at_Γ_without_the_longitudinal_shift_in_cm⁻¹": 330, "highest_vibration_at_Γ_with_the_longitudinal_shift_in_cm⁻¹": 331}, "structure": {"cell": {"a": 12.226, "b": 3.873, "c": 11.242}, "sites": [["Sb", "4c", 0.0351, 0.25, 0.1714], ["Sb", "4c", 0.3602, 0.25, 0.9667], ["S", "4c", 0.0447, 0.25, 0.6248], ["S", "4c", 0.1983, 0.25, 0.3126], ["S", "4c", 0.3761, 0.25, 0.5568]], "relaxed_in": "PBE", "starting_structure": "a measured one from the Crystallography Open Database"}, "notes_on_the_results": {"notes": ["Electronic permittivity ε∞, with the ions held: 7.10 along a, 13.78 along b and 12.13 along c, with a mean of 11.00. Well below the gap and above the vibrations, the mean gives a refractive index of 3.317, and the birefringence is 1.047. In PBE, whose gaps are usually too narrow, the least direct gap is only 1.36 eV, so the index and the figures that follow from it may be too large. In our tests r²SCAN's ε∞ was 7% above measurement in GaAs, but 29% in Cu₂O, whose band edge has d states.", "Born charges in e, as means over directions: Sb1 +4.17 (principal values +1.30, +5.17 and +6.03), Sb2 +4.18 (principal values +2.34, +3.70 and +6.49), S1 −2.80 (principal values −3.60, −3.47 and −1.34), S2 −2.59 (principal values −3.61, −3.29 and −0.87), S3 −2.95 (principal values −4.45, −3.25 and −1.15).", "Static permittivity, with the ions free and the cell held: 10.5 along a, 91.4 along b and 67.2 along c, with a mean of 56.4. Of the 45.4 that the ions add to the mean, 15.7 comes from the vibration at 110 cm⁻¹ (kinetic energy 75% S and 25% Sb), 9.35 from that at 47 cm⁻¹ (91% Sb) and 8.61 from that at 81 cm⁻¹ (64% Sb and 36% S). The lowest vibration that adds 0.1 or more is at 27 cm⁻¹ (73% Sb and 27% S), and adds 0.27. The polar vibrations' mean frequency, weighted by what each adds and taken over inverse squares, is 55 cm⁻¹.", "Optical vibrations at Γ, without the longitudinal shift, run from 10 to 330 cm⁻¹, and number 57. The lowest one's kinetic energy is 77% Sb and 23% S, and the highest one's 79% S and 21% Sb. With the field that a long polar wave brings, the highest frequency in any direction is 331 cm⁻¹.", "The lowest frequency is too near zero to tell whether the crystal would distort, since for such a vibration a real one under 20 cm⁻¹ can't be told from an imaginary one."], "on_the_method": {"caveats": ["In PBE, whose gaps are usually too narrow, the least direct gap is only 1.36 eV, so the index and the figures that follow from it may be too large.", "The lowest frequency is too near zero to tell whether the crystal would distort, since for such a vibration a real one under 20 cm⁻¹ can't be told from an imaginary one."]}}, "run_times": {"this_calculation": ["Our DFT code, PBE DFPT Γ-point phonons, permittivity and Born charges with their ground state (20 atoms, 60 k-points, 576-point k-mesh for the field's response in a reduced basis): 12 min on 16 vCPUs (Intel Xeon)."]}}